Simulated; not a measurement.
{"formula": "Mg2NiIr3Si4", "space_group": "P-4m2", "property": "plasma frequency and Fermi velocity", "method": {"name": "r²SCAN", "program": "The DFT code and BoltzTraP2 26.3.1", "known_error": "In our tests on 28 metals, its plasma frequencies missed the measured ones by 13% in the median and were mostly too high, most of all in the magnets Fe and FeSn, at 1.7 and 2.6 times the measured."}, "notes": ["BoltzTraP2 interpolated the bands from 845 irreducible k-points. The sums over the Fermi surface are at 300 K, without spin–orbit coupling. The plasma frequency is Drude's, unscreened. All electrons are taken to have one mean free path λ, which isn't calculated. Correlations that make electrons heavier are left out."], "structure": {"cell": {"a": 3.813, "c": 10.405}, "sites": [["Mg", "2g", 0, 0.5, 0.2417], ["Ni", "1a", 0, 0, 0], ["Ir", "1b", 0.5, 0.5, 0], ["Ir", "2g", 0, 0.5, 0.6398], ["Si", "1c", 0.5, 0.5, 0.5], ["Si", "1d", 0, 0, 0.5], ["Si", "2g", 0, 0.5, 0.8683]], "relaxed_in": "r²SCAN", "starting_structure": "a calculated one from the Alexandria database"}, "values": {"plasma_frequency_eV": 3.9, "rms_fermi_velocity_1e5_m_per_s": 4.77, "resistivity_times_mean_free_path_1e-16_ohm_m2": 16.9, "lowest_plasma_frequency_eV": 2.83, "highest_plasma_frequency_eV": 4.34, "resistivity_times_mean_free_path_along_best_axis_1e-16_ohm_m2": 13.6, "resistivity_times_mean_free_path_along_worst_axis_1e-16_ohm_m2": 32.9}, "ground_state": {"method": "r²SCAN", "program": "dft", "energy_above_hull_meV_per_atom": 54, "magnetic_order": "none"}, "notes_on_the_results": {"notes": ["The plasma frequency is 4.34 eV in the ab plane and 2.83 along c, with a root mean square of 3.90. On their own k-mesh, these sums have 0.39 states per eV and atom at the Fermi level.", "The resistivity times λ is 13.6 × 10⁻¹⁶ Ω m² in the ab plane and 32.9 along c, with a harmonic mean of 16.9."]}, "run_times": {"this_property": ["r²SCAN single point with band energies (10 atoms, 300 k-points, bands at 60 k-points): 27 s on 4 vCPUs (AMD EPYC).", "r²SCAN single point with band energies, 6 runs (10 atoms, 300 k-points): from 9 s (bands at 315 k-points) to 22 s (bands at 320 k-points) on 16 vCPUs (AMD EPYC), summing to 1.8 min.", "BoltzTraP2, band interpolation and Boltzmann transport, 4 runs (10 atoms, 7 bands): from 6 s (60 irreducible k-points) to 11 s (845 irreducible k-points) on 4 vCPUs (AMD EPYC), summing to 32 s.", "Together these used 32 vCPU-minutes."]}}